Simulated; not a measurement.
{"formula": "BaNbAs", "space_group": "P4/nmm", "property": "Bader charges", "method": {"name": "r²SCAN+rVV10, with Bader's analysis of the density", "program": "our DFT code", "known_error": "In our tests on over 100 crystals, our DFT code's and VASP's mean charges of an element differed by 0.01 e in the median, and by about 0.3 e at most, in perchlorates, where our DFT code's match a calculation with all the electrons."}, "notes": ["A Bader charge is not an oxidation state: in a salt it's usually smaller, and in an alloy it also counts how the atoms share the space.", "Our own script averages the atoms' charges, and gives any maximum of the density on a bond between two like atoms of a non-metal or metalloid to those atoms.", "Electrons between the atoms, as in an electride, count as an atom's unless the density has a maximum there."], "structure": {"origin_choice": 2, "cell": {"a": 4.039, "c": 11.071}, "sites": [["Ba", "2c", 0.25, 0.25, 0.3024], ["Nb", "2a", 0.75, 0.25, 0], ["As", "2c", 0.25, 0.25, 0.8385]], "relaxed_in": "r²SCAN+rVV10", "starting_structure": "a calculated one from the Alexandria database"}, "values": {"mean_charges_e": {"Ba": 0.91, "Nb": 0.67, "As": -1.58}, "mean_basin_volumes_Å3": {"Ba": 42.3, "Nb": 17.8, "As": 30.2}}, "ground_state": {"method": "r²SCAN+rVV10", "program": "our DFT code", "energy_above_hull_meV_per_atom": 107, "magnetic_order": "none"}, "run_times": {"this_property": ["Our DFT code, r²SCAN+rVV10 single point with Bader charges (6 atoms, 486 k-points): 22 s on 4 vCPUs (AMD EPYC)."]}}